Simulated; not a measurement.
{"formula": "Li2PtS2", "space_group": "Immm", "property": "effective masses", "method": {"name": "r²SCAN without spin–orbit coupling or phonons, as the bare bands' conductivity masses, averaged over each edge's carriers at 300 K", "program": "The DFT code and BoltzTraP2 26.3.1"}, "notes": ["A carrier's mass is the harmonic mean over directions.", "The distance to the next band is the least at one k-point, among the states within 0.1 eV of the edge.", "Spin–orbit coupling on its heavy atoms can change the masses markedly.", "Coordinates of k are in the reciprocal axes of the conventional cell."], "caution": "Some of these results are doubtful; see the notes after them.", "structure": {"cell": {"a": 3.469, "b": 4.054, "c": 11.922}, "sites": [["Li", "4i", 0, 0, 0.3424], ["Pt", "2b", 0, 0.5, 0.5], ["S", "4i", 0, 0, 0.1324]], "relaxed_in": "r²SCAN", "starting_structure": "a calculated one from the Alexandria database"}, "values": {"electron_mass_mₑ": 0.5, "electron_masses_by_direction_mₑ": {"along a": 0.26, "along c": 0.5, "along b": 4.2}, "electron_density_of_states_mass_mₑ": 1.3, "effective_density_of_conduction_states_at_300_K_per_cm3": 3.6e+19, "conduction_bottom_at": "near k = (0.27, 0, 1)", "distance_to_the_next_conduction_band_eV": 2.34, "hole_mass_mₑ": 0.95, "hole_masses_by_direction_mₑ": {"along c": 0.78, "along b": 1.0, "along a": 1.1}, "hole_density_of_states_mass_mₑ": 0.96, "effective_density_of_valence_states_at_300_K_per_cm3": 2.3e+19, "valence_top_at": "zone-boundary point k = (0, 0, 1)", "distance_to_the_next_valence_band_eV": 1.66}, "ground_state": {"method": "r²SCAN", "program": "dft", "energy_above_hull_meV_per_atom": 57, "magnetic_order": "none"}, "notes_on_the_results": {"notes": ["The gap of these bands, 0.83 eV, is well under HSE06's with spin–orbit coupling, 1.71, so a light band's mass is probably too light.", "The remaining notes are on the crystal's structure and ground state.", "At its size, the gap in r²SCAN is typically 20 to 40% too narrow, by our tests, and can be under half the real one."], "on_the_method": {"known_error": "These bands' gap is far from HSE06's, which our tests don't cover, and a light band's mass can then be off by a factor of two or more."}}, "run_times": {"this_property": ["r²SCAN single point with band energies, 6 runs (5 atoms, 288 k-points): from 5 s (bands at 120 k-points) to 15 s (bands at 289 k-points) on 4 vCPUs, summing to 62 s.", "BoltzTraP2, band interpolation and Boltzmann transport (5 atoms, 2 bands, 624 irreducible k-points): 8 s on 4 vCPUs (AMD EPYC).", "Together these used 4.7 vCPU-minutes."]}}